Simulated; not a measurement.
{"formula": "Zn4InGaO7", "space_group": "P6_3/mmc", "property": "core-level shift in X-ray photoemission", "of": {"line": "O 1s", "reference": "IrO₂, in space group 136"}, "method": {"name": "r²SCAN without spin–orbit coupling, with a core electron taken out of one atom in a supercell of 234 atoms, and the valence electrons relaxed (ΔSCF). Our own script subtracts the reference crystal's result", "program": "VASP 6.6.1, with our DFT code and pydefect 0.10.1 for a charged supercell's images", "known_error": "In our tests on 16 lines of oxides with a gap, 11 shifts were 0.4 to 1.5 eV above the measured ones, by 1.1 on average, and the others, which were Ti's and those of the narrow-gap Bi₂O₂Se, were up to 0.8 below them."}, "notes": ["The hole leaves the supercell charged. The screening part includes a correction of +0.03 eV for its periodic images, with the electrons' permittivity of 4.1 to 4.2 that our DFT code gives in r²SCAN.", "Counted from the valence band's top, as the known error's measurements of such crystals are too, a shift tells as much of that top as of the atom's charge. Counted from the Fermi level, as most spectra are, the line would lie higher by up to that top's real distance from the conduction band. The top is r²SCAN's, whose error differs between kinds of state, so a small shift between two crystals with unlike tops may be the functional's.", "The sites of O are numbered as the structure lists them, and a value without a site is the mean over its atoms.", "A positive shift is a higher binding energy than the reference's. The initial-state part is from the level's depth in the ground state, and the screening part is positive where the hole is screened less well than in the reference. Satellites, vibrations and surfaces are left out.", "The level's depth is from the crystal's own cell, and the screening part from two runs of the supercell with the same settings, with the hole and without. There the hole's atom is a species of its own, and the others may have softer PAW files.", "The reference was calculated at its measured structure.", "The remaining notes are on the crystal's structure and ground state.", "The gap of an oxide of Zn, Cd, In or tetravalent Sn in r²SCAN is often half the real one."], "values": {"binding_energy_from_the_valence_band_top_eV": 528.85, "binding_energy_shift_eV": -1.15, "initial_state_part_eV": -2.66, "screening_part_eV": 1.51, "binding_energy_from_the_valence_band_top_by_site_eV": {"O1": 529.64, "O2": 528.74, "O3": 528.53, "O4": 528.87}, "binding_energy_shift_by_site_eV": {"O1": -0.36, "O2": -1.26, "O3": -1.47, "O4": -1.13}, "initial_state_part_by_site_eV": {"O1": -2.1, "O2": -2.72, "O3": -2.87, "O4": -2.67}, "screening_part_by_site_eV": {"O1": 1.74, "O2": 1.46, "O3": 1.4, "O4": 1.55}, "counted_from": "the valence band's top", "reference_counted_from": "the Fermi level"}, "structure": {"cell": {"a": 3.279, "c": 32.833}, "sites": [["Zn", "4e", 0, 0, 0.1713], ["Zn", "4f", "1/3", "2/3", 0.0928], ["In", "2a", 0, 0, 0], ["Ga", "2c", "1/3", "2/3", 0.25], ["O", "2b", 0, 0, 0.25], ["O", "4e", 0, 0, 0.1114], ["O", "4f", "1/3", "2/3", 0.0331], ["O", "4f", "1/3", "2/3", 0.19]], "relaxed_in": "r²SCAN", "starting_structure": "a calculated one from the Materials Project"}, "ground_state": {"method": "r²SCAN", "program": "our DFT code", "energy_above_hull_meV_per_atom": 13, "magnetic_order": "none"}, "run_times": {"this_property": ["Our DFT code, r²SCAN DFPT permittivity and Born charges with their ground state (26 atoms, 81 k-points, further k-points of its own for the field's response): 1.8 min on 16 vCPUs (AMD EPYC).", "pydefect, image-charge correction: 2 s on 4 vCPUs (AMD EPYC).", "Its runs, timed or not, include those on its reference."]}}